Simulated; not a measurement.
{"formula": "TlCuMnCl5", "space_group": "C2/c", "property": "magnetic ground state among collinear orders", "method": {"name": "r²SCAN+U+rVV10 (U = 1.7 eV on Mn)", "program": "dft", "known_error": "On oxides and halides with a U in our tests, it told rightly whether a magnet has a net moment or is an antiferromagnet in 158 of 184, missed measured ordered moments by 0.3 μB on average, and gave an order to 10 of 11 that really have none. Its competing phases and elements may have used any of our builds. Put on one zero, their energies agreed within 0.13 meV per atom in nine of ten, but about one magnetic run in fifty ended in another state."}, "notes": ["The moments are spins alone, and a site's is that within a sphere whose radius is about 0.4 of its atom's shortest bond.", "A label such as Cl2 counts that element's sites, in the structure's order.", "The values with spin–orbit coupling rest on a further run, with no atom moved and the spins started along c. All the others leave it out.", "r²SCAN binds monovalent Cu in halides too weakly against divalent Cu and the metal, by 0.3 to 0.5 eV for each Cu atom in our tests against measurement. So it makes the real CuCl, CuBr and CuI unstable, and halides with less Cu too stable."], "caution": "Some of these results are doubtful; see the notes after them.", "values": {"magnetic_order": "ferrimagnetic", "kind_of_order_is_decided_in_this_method": true, "net_moment_μB_per_formula_unit": 4.0, "magnetisation_T": 0.23, "site_moments_μB": {"Cu": -0.52, "Mn": 4.36, "Cl2": -0.04, "Cl3": -0.05}, "with_spin_orbit": {"sizes_of_spin_moments_μB": {"Cu": 0.52, "Mn": 4.36}, "net_spin_moment_μB_per_formula_unit": 4.0}, "without_it_on_the_same_k_points": {"sizes_of_spin_moments_μB": {"Cu": 0.52, "Mn": 4.36}, "net_spin_moment_μB_per_formula_unit": 4.0}, "list_of_orders": [{"order": "parallel spins on Mn with Cu opposed", "energy_meV_per_magnetic_atom": 0}, {"order": "spins opposed in none of the Mn–Mn pairs at 4.57 Å and all at 7.11 Å", "energy_meV_per_magnetic_atom": 12.5}, {"order": "spins opposed in none of the Mn–Mn pairs at 4.57 Å and 1/4 at 7.11 Å", "energy_meV_per_magnetic_atom": 13.4}, {"order": "spins opposed in half of the Mn–Mn pairs at 4.57 Å and none at 7.11 Å", "energy_meV_per_magnetic_atom": 17.3}, {"order": "spins opposed in all of the Mn–Mn pairs at 4.57 Å and none at 7.11 Å", "energy_meV_per_magnetic_atom": 31}]}, "structure": {"cell": {"a": 7.861, "b": 11.847, "c": 9.138, "beta": 110.49}, "sites": [["Tl", "4e", 0, 0.3344, 0.25], ["Cu", "4e", 0, 0.6758, 0.25], ["Mn", "4a", 0, 0, 0], ["Cl", "4e", 0, 0.0696, 0.25], ["Cl", "8f", 0.0793, 0.2042, 0.5932], ["Cl", "8f", 0.1697, 0.4425, 0.9383]], "relaxed_in": "r²SCAN+U+rVV10 (U = 1.7 eV on Mn)", "starting_structure": "a calculated one from the Alexandria database"}, "ground_state": {"method": "r²SCAN+U+rVV10", "program": "dft", "energy_above_hull_meV_per_atom": 63}, "notes_on_the_results": {"notes": ["By their coarse meshes of k-points, the list's energies can be several meV off.", "Spins are opposed in all of the Cu–Mn pairs at 4.33 Å and in all at 4.47 Å. The pairs that Cl bridges at over 140° are Mn–Cl–Mn at 4.57 Å (140°), all parallel.", "This is the lowest state found from 27 collinear starts. The list's distances and energies, per Cu or Mn atom, are from rougher runs with fewer k-points, on the structure relaxed from parallel spins. With the two compared states relaxed and with the full k-points, the best other state whose large spins aren't parallel lies 10.7 meV per Cu or Mn atom higher. The list leaves out further states, from +23 up.", "The electrons with a U may settle in several states, and this is the lowest that a search found in this cell.", "The crystal has moments on Cu, which has no U, and in our tests on such compounds so narrow a gap in r²SCAN+U+rVV10 was typically a seventh of HSE06's."]}}